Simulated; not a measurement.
{"material": "amorphous SiO₂/largely crystalline HfO₂ with an oxide layer of 50% Gd and 50% La, at 10.9×10¹⁴ cations/cm²", "family": "thinner and thicker dipole layers between amorphous silica and largely crystalline hafnia", "design": {"dopant": "Gd", "codopant": "La", "share": 50, "cations": 12}, "added_cations_1e14_per_cm2": {"Gd": 5.44, "La": 5.44}, "method": "Learned potentials made this structure. NEP89 quenched the two films, and PET-MAD relaxed them, and then, with every mass set to 25 u, melted the middle of the stack at 5000 K, held it at 3200 K for 4.5 ps, cooled it to 1400 K in 9 ps and then to 100 K, and relaxed it. r²SCAN in VASP at 420 eV (PAW, Γ point, dipole correction) then relaxed it for up to 12 steps, towards 0.12 eV/Å. Atoms tagged 0 stayed where the potentials put them, and those tagged 2 moved as one body. A threshold shift is the vacuum step of a blank, which is the same stack with a layer of HfO₂, less this stack's. The learned potential is poor for open 4f shells, so it melted Y in place of Gd, and only the DFT relaxation tells the two apart. There Gd is trivalent, with its 4f electrons held in the core, so their levels are left out of the gap. Our DFT code has no PAW file of Eu, Gd or Yb with 4f in the core, so VASP calculated these cells. The undoped ones are our DFT code's. The blank's layer has as many cations as this one. What HSE06 adds to the blank is taken from a blank with eight. No cell was tested for whether bonds still join the silica to the hafnia.", "check_against_measurements": "At this dose the method failed its check. With La, Al and Y, mean shifts from the blank were 0.37 V off, where predicting no shift gives 0.29, though the three came out in the measured order. From the stack with no layer, which wasn't the check's zero, they were 0.20 V off. The measured values were interpolated or scaled from other doses, and the other elements and quantities are unchecked at this one. Measured with Gd alone, in other stacks: about −0.35 V from a cap of unknown dose, though +0.11 V without the gate's silicon overlayer (Caraveo-Frescas et al., Applied Physics Letters, 2012). Measured with La alone, in other stacks: −55 mV for each 10¹⁴/cm² (Suarez-Segovia et al., IEEE Electron Device Letters), and −0.35 V from a cap of unknown dose (Sato et al., VLSI Symposium 2008).", "limits": "There is no silicon channel, gate metal or fixed charge, and the layer was put at the interface by hand. The potentials have no explicit long-range electrostatics. PET-MAD's energies favour large dipoles more than r²SCAN's do, so it probably exaggerates differences between layers. The slab's free faces can set its gap. The melt's height is fixed by an assumed volume for each oxide, which the added thickness mostly repeats.", "note": "This is one small glass. Its step scatters from glass to glass by 0.6 to 1.2 V, depending on the layer, so only the mean of many is a prediction. A state's shares are of its weight inside VASP's PAW spheres, and another division would give other shares.", "zero_of_the_shifts": "The blank only adds HfO₂ to HfO₂, which should shift nothing, yet its vacuum step lies 0.41 ± 0.05 V from that of the stack with no layer, for an unknown cause. So the zero of these shifts is unsure by about that much, and those from the blank were mostly more negative than the measured ones.", "threshold_shift_of_all_cells_V": {"mean": -0.717, "standard_error": 0.077, "cells": 127, "mean_from_the_stack_with_no_layer": -0.307}, "r2SCAN": {"vacuum_step_hafnia_less_silica_eV": -0.184, "slab_gap_eV": 3.985, "highest_filled_state_shares": {"O": 0.94, "Si": 0.0, "Hf": 0.06, "La": 0.0, "Gd": 0.0}, "lowest_empty_state_shares": {"O": 0.41, "Si": 0.23, "Hf": 0.02, "La": 0.25, "Gd": 0.08}, "threshold_shift_V": -0.959, "largest_force_left_eV_per_angstrom": 0.205, "dopants": {"Gd": {"effective_coordination_number": 5.51, "oxygen_bond_angstrom": 2.302, "share_of_its_oxygens_on_Si": 0.46, "share_of_its_oxygens_on_Hf": 0.5}, "La": {"effective_coordination_number": 4.87, "oxygen_bond_angstrom": 2.406, "share_of_its_oxygens_on_Si": 0.42, "share_of_its_oxygens_on_Hf": 0.5}}, "Si_O_Si_bridges": 40, "oxygens_on_one_Si": 17, "O_O_bonds": 0}, "structure_from_the_learned_potentials": {"cell_angstrom": [10.5, 10.5, 31.0], "elements": "O O O O O O Si O Si Si Si O O O O O Si Si Si O O O O O O Si Si Si O O O Si O O O O Si O O O O Si O O O O Si Si O O Si Si O O Si O O O O O Si Si Si Si O O O Si O O O Si O O Hf O O Hf O Hf O O O Hf O Hf O O O O Hf O Hf Hf Hf Hf O O O O O O Hf O O O Hf O Hf O O O O Hf O O Hf Hf O O O Hf O O Hf O Hf O O O Hf Hf O O O Hf Hf O O O O Hf O O O O O O O O O O O O La Gd O O La O La La O O Gd O Gd La La Gd O Gd Gd O", "tags": "101110011011010001010010011000100001011110010000100011110011111001010101211122122221221112212111211211222111121122221212211221122111221221112221111111111111111111111111111111", "positions_angstrom": [[8.184, 10.369, 12.236], [5.072, 6.774, 6.646], [5.571, 10.495, 11.98], [8.159, 2.587, 10.097], [9.783, 7.048, 11.914], [7.881, 7.636, 6.309], [1.552, 8.604, 6.652], [8.954, 3.772, 12.229], [4.438, 5.694, 9.843], [4.148, 9.952, 6.484], [0.154, 1.068, 19.72], [1.662, 8.142, 12.242], [2.979, 3.093, 6.554], [4.892, 2.486, 11.725], [3.766, 5.393, 8.376], [9.77, 1.144, 8.741], [4.413, 2.364, 6.785], [6.961, 10.013, 11.288], [8.202, 1.289, 9.145], [3.903, 4.852, 11.095], [1.189, 4.68, 8.135], [5.832, 3.13, 6.477], [2.402, 1.712, 11.83], [2.469, 7.542, 7.516], [9.342, 5.638, 5.588], [0.873, 6.823, 11.706], [4.083, 1.085, 11.895], [9.357, 4.074, 6.035], [6.7, 7.83, 8.501], [0.802, 9.751, 7.515], [1.158, 6.475, 10.119], [0.252, 5.694, 8.996], [4.373, 0.968, 5.937], [9.897, 6.681, 7.996], [2.63, 5.498, 6.053], [6.115, 5.76, 9.952], [3.447, 0.871, 8.938], [5.175, 4.986, 15.524], [0.684, 10.41, 10.416], [5.832, 4.585, 13.005], [0.227, 2.532, 10.778], [7.42, 2.819, 6.757], [1.883, 1.278, 8.755], [2.108, 6.447, 15.261], [0.444, 3.66, 5.947], [4.423, 2.023, 8.373], [1.805, 4.212, 6.678], [0.62, 0.262, 8.754], [7.629, 3.893, 19.44], [3.784, 10.035, 8.077], [9.432, 7.019, 6.456], [6.34, 7.835, 6.923], [3.719, 0.498, 13.443], [9.705, 4.798, 9.872], [6.092, 7.415, 9.913], [1.358, 5.616, 12.729], [8.34, 2.939, 5.349], [7.462, 1.465, 7.69], [6.68, 8.356, 11.083], [3.795, 0.345, 10.428], [4.458, 3.924, 12.345], [9.406, 3.453, 10.722], [1.101, 5.557, 14.356], [3.541, 6.37, 7.101], [8.438, 3.956, 7.433], [7.363, 0.071, 9.807], [2.795, 9.296, 5.779], [6.109, 4.052, 14.61], [5.598, 9.187, 6.359], [0.253, 0.993, 12.952], [0.24, 7.899, 5.912], [0.884, 1.215, 11.46], [7.798, 3.097, 23.633], [9.881, 2.46, 20.008], [2.41, 6.616, 21.471], [5.943, 7.605, 18.285], [7.798, 10.098, 23.634], [3.959, 1.343, 24.13], [3.3, 10.025, 16.653], [1.294, 6.592, 25.226], [7.842, 1.345, 25.59], [10.326, 6.594, 23.832], [10.325, 3.094, 23.834], [7.75, 2.93, 21.323], [2.589, 4.843, 25.602], [1.294, 3.092, 25.226], [0.291, 4.68, 18.061], [3.954, 9.766, 19.744], [6.26, 6.365, 20.705], [7.841, 4.844, 25.589], [6.549, 3.092, 25.22], [3.96, 8.262, 21.977], [9.212, 4.843, 24.118], [3.4, 3.162, 21.334], [5.796, 2.733, 19.113], [8.105, 10.17, 21.4], [0.148, 1.342, 25.646], [5.732, 3.13, 21.139], [8.813, 1.41, 22.116], [5.402, 1.342, 25.651], [9.568, 2.212, 15.88], [5.399, 4.472, 18.156], [1.295, 10.092, 25.226], [0.147, 4.844, 25.648], [2.548, 6.596, 23.644], [3.444, 6.689, 19.804], [10.456, 4.458, 19.964], [8.865, 4.718, 21.817], [2.271, 8.472, 15.975], [10.324, 10.092, 23.835], [0.735, 9.617, 15.361], [3.741, 1.292, 22.047], [5.072, 10.092, 23.838], [6.548, 6.591, 25.219], [2.589, 1.346, 25.603], [5.401, 8.341, 25.651], [4.962, 7.92, 20.106], [9.212, 1.343, 24.118], [1.657, 3.809, 20.675], [2.547, 3.097, 23.643], [7.799, 6.596, 23.633], [8.039, 6.584, 21.482], [8.841, 9.699, 17.692], [2.589, 8.345, 25.6], [3.961, 8.342, 24.129], [8.94, 8.334, 21.949], [6.95, 5.738, 18.645], [5.401, 4.842, 25.651], [7.841, 8.344, 25.588], [7.195, 1.215, 20.071], [2.824, 10.011, 21.456], [9.899, 0.272, 16.452], [0.147, 8.341, 25.648], [5.072, 3.092, 23.838], [3.76, 2.691, 19.355], [6.549, 10.091, 25.22], [9.212, 8.342, 24.118], [3.129, 2.274, 16.196], [1.554, 7.985, 17.681], [0.597, 6.21, 20.764], [5.073, 6.592, 23.837], [3.959, 4.842, 24.13], [2.547, 10.098, 23.644], [3.702, 4.998, 22.051], [6.246, 9.639, 16.209], [8.687, 10.43, 14.905], [7.727, 4.318, 14.695], [8.731, 6.445, 19.613], [9.738, 10.292, 20.191], [4.416, 7.369, 10.126], [5.437, 1.232, 17.791], [10.033, 5.984, 14.599], [7.892, 5.88, 16.957], [1.13, 4.059, 15.018], [0.048, 8.092, 19.317], [2.987, 0.845, 18.33], [1.518, 8.539, 21.164], [7.677, 7.6, 13.888], [3.896, 8.576, 12.57], [6.021, 2.429, 14.699], [3.306, 4.457, 16.811], [8.34, 1.876, 13.79], [0.612, 0.895, 18.132], [1.647, 0.842, 20.38], [2.046, 2.202, 14.165], [3.409, 3.722, 13.519], [4.89, 0.657, 15.593], [9.668, 8.991, 13.442], [6.303, 7.469, 15.683], [6.772, 9.976, 18.294], [6.728, 9.08, 20.454], [9.525, 4.454, 16.294], [8.373, 5.758, 13.048], [4.063, 8.25, 14.684]]}, "structure_after_r2SCAN": {"cell_angstrom": [10.5, 10.5, 31.0], "elements": "O O O O O O Si O Si Si Si O O O O O Si Si Si O O O O O O Si Si Si O O O Si O O O O Si O O O O Si O O O O Si Si O O Si Si O O Si O O O O O Si Si Si Si O O O Si O O O Si O O Hf O O Hf O Hf O O O Hf O Hf O O O O Hf O Hf Hf Hf Hf O O O O O O Hf O O O Hf O Hf O O O O Hf O O Hf Hf O O O Hf O O Hf O Hf O O O Hf Hf O O O Hf Hf O O O O Hf O O O O O O O O O O O O La Gd O O La O La La O O Gd O Gd La La Gd O Gd Gd O", "tags": "101110011011010001010010011000100001011110010000100011110011111001010101211122122221221112212111211211222111121122221212211221122111221221112221111111111111111111111111111111", "positions_angstrom": [[8.179, 10.38, 12.212], [5.072, 6.774, 6.646], [5.571, 10.521, 11.956], [8.159, 2.602, 10.071], [9.734, 7.081, 11.828], [7.881, 7.636, 6.309], [1.552, 8.604, 6.652], [8.979, 3.742, 12.218], [4.422, 5.697, 9.845], [4.148, 9.952, 6.484], [0.16, 1.009, 19.642], [1.611, 8.174, 12.226], [2.979, 3.093, 6.554], [4.865, 2.495, 11.672], [3.766, 5.393, 8.376], [9.77, 1.144, 8.741], [4.413, 2.364, 6.785], [6.951, 10.018, 11.277], [8.202, 1.289, 9.145], [3.865, 4.86, 11.075], [1.189, 4.68, 8.135], [5.832, 3.13, 6.477], [2.387, 1.699, 11.793], [2.469, 7.542, 7.516], [9.342, 5.638, 5.588], [0.831, 6.865, 11.662], [4.058, 1.094, 11.872], [9.357, 4.074, 6.035], [6.7, 7.83, 8.501], [0.802, 9.751, 7.515], [1.149, 6.516, 10.082], [0.252, 5.694, 8.996], [4.373, 0.968, 5.937], [9.897, 6.681, 7.996], [2.63, 5.498, 6.053], [6.102, 5.769, 9.959], [3.447, 0.871, 8.938], [5.138, 4.959, 15.494], [0.684, 10.392, 10.397], [5.783, 4.598, 12.969], [0.229, 2.509, 10.736], [7.42, 2.819, 6.757], [1.883, 1.278, 8.755], [2.038, 6.463, 15.199], [0.444, 3.66, 5.947], [4.423, 2.023, 8.373], [1.805, 4.212, 6.678], [0.62, 0.262, 8.754], [7.651, 3.8, 19.271], [3.784, 10.035, 8.077], [9.432, 7.019, 6.456], [6.34, 7.835, 6.923], [3.7, 0.48, 13.393], [9.712, 4.791, 9.865], [6.074, 7.426, 9.907], [1.315, 5.636, 12.652], [8.34, 2.939, 5.349], [7.462, 1.465, 7.69], [6.662, 8.365, 11.066], [3.8, 0.335, 10.413], [4.412, 3.917, 12.321], [9.421, 3.44, 10.71], [1.045, 5.583, 14.276], [3.541, 6.37, 7.101], [8.438, 3.956, 7.433], [7.355, 0.071, 9.792], [2.795, 9.296, 5.779], [6.077, 4.048, 14.566], [5.598, 9.187, 6.359], [0.223, 0.967, 12.92], [0.24, 7.899, 5.912], [0.874, 1.197, 11.444], [7.848, 3.007, 23.476], [9.888, 2.411, 19.93], [2.469, 6.546, 21.341], [5.953, 7.525, 18.184], [7.848, 10.008, 23.477], [4.009, 1.254, 23.973], [3.236, 10.05, 16.483], [1.344, 6.503, 25.068], [7.892, 1.256, 25.433], [10.376, 6.505, 23.674], [10.375, 3.004, 23.676], [7.818, 2.843, 21.176], [2.639, 4.753, 25.444], [1.344, 3.003, 25.069], [0.418, 4.626, 17.978], [4.003, 9.687, 19.62], [6.304, 6.29, 20.574], [7.891, 4.755, 25.431], [6.599, 3.002, 25.063], [4.006, 8.175, 21.84], [9.262, 4.754, 23.961], [3.446, 3.086, 21.23], [5.824, 2.693, 19.01], [8.122, 10.085, 21.291], [0.198, 1.253, 25.489], [5.795, 3.063, 21.014], [8.846, 1.317, 21.978], [5.452, 1.252, 25.494], [9.6, 2.187, 15.808], [5.411, 4.443, 18.09], [1.345, 10.002, 25.069], [0.197, 4.754, 25.49], [2.598, 6.507, 23.487], [3.498, 6.589, 19.675], [10.528, 4.399, 19.872], [8.914, 4.639, 21.672], [2.238, 8.454, 15.907], [10.374, 10.003, 23.678], [0.668, 9.556, 15.324], [3.801, 1.201, 21.897], [5.122, 10.003, 23.681], [6.598, 6.502, 25.062], [2.639, 1.256, 25.446], [5.451, 8.252, 25.494], [4.992, 7.84, 19.984], [9.262, 1.254, 23.961], [1.692, 3.706, 20.58], [2.597, 3.008, 23.486], [7.849, 6.507, 23.476], [8.07, 6.506, 21.36], [8.853, 9.65, 17.636], [2.639, 8.256, 25.443], [4.011, 8.253, 23.972], [8.984, 8.248, 21.802], [6.977, 5.671, 18.559], [5.451, 4.753, 25.494], [7.891, 8.255, 25.431], [7.22, 1.137, 19.962], [2.873, 9.936, 21.318], [9.88, 0.234, 16.4], [0.197, 8.252, 25.491], [5.122, 3.003, 23.681], [3.786, 2.684, 19.247], [6.599, 10.002, 25.063], [9.262, 8.253, 23.961], [3.07, 2.299, 16.208], [1.626, 7.984, 17.642], [0.663, 6.137, 20.644], [5.123, 6.502, 23.68], [4.009, 4.753, 23.973], [2.597, 10.009, 23.487], [3.747, 4.918, 21.909], [6.212, 9.566, 16.134], [8.638, 10.429, 14.888], [7.695, 4.322, 14.644], [8.778, 6.326, 19.507], [9.756, 10.222, 20.096], [4.395, 7.376, 10.09], [5.44, 1.209, 17.687], [9.98, 6.039, 14.504], [7.887, 5.868, 16.871], [1.044, 4.081, 14.913], [0.054, 8.032, 19.244], [2.986, 0.819, 18.226], [1.582, 8.457, 21.033], [7.583, 7.604, 13.819], [3.851, 8.583, 12.534], [6.014, 2.424, 14.614], [3.265, 4.439, 16.92], [8.351, 1.882, 13.769], [0.592, 0.876, 18.048], [1.653, 0.759, 20.298], [1.975, 2.186, 14.196], [3.362, 3.687, 13.482], [4.903, 0.617, 15.483], [9.606, 8.96, 13.439], [6.24, 7.397, 15.635], [6.756, 9.922, 18.225], [6.741, 8.979, 20.384], [9.541, 4.447, 16.241], [8.283, 5.767, 12.946], [4.022, 8.207, 14.626]]}, "run_times": ["melt and quench of 2 cells with the learned potential PET-MAD, 64 runs (174 atoms): 2,532 to 4,941 s each on 4 vCPUs (AMD EPYC, Intel Xeon).", "r²SCAN relaxation in VASP, 127 runs (174 atoms): 2,236 to 8,205 s each on 16 vCPUs (AMD EPYC, Intel Xeon).", "HSE06 single point in VASP, 4 runs (174 atoms): 1,864 to 2,504 s each on 16 vCPUs (AMD EPYC, Intel Xeon)."]}